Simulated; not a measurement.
{"formula": "Y3CoSi3", "space_group": "C2/m", "property": "surface energy and work function", "of": {"face": "(0 1 0)", "termination": "Y3CoSi3, with Y3CoSi3 at 2.09 Å beneath it as cut"}, "method": {"name": "r²SCAN on a slab", "program": "dft", "known_error": "In our r²SCAN tests on four faces of Fe and Ni, work functions were 0.25 to 1.0 eV too low, and Fe's mean surface energy matched measurement; other magnets' are untested."}, "notes": ["The slab was started in the crystal's magnetic order, and no other was tried at the face.", "The surface stress is rough: in our test on one face of a metal, it went from 0.8 to 1.9 N/m with the mesh and the thickness.", "The moments are sizes, for each element's outermost atoms, however deep those lie. Each is within a sphere whose radius is about 0.4 of its atom's shortest bond, so a change in that bond at the face changes the value by that alone.", "The cut breaks 24.2 Y–Si (2.90 to 3.15 Å), 7.6 Y–Y (3.60 to 3.71 Å), 6.1 Y–Co (3.02 to 3.27 Å) and 3.0 Co–Si (2.35 Å) bonds per nm², for the two new faces together.", "The slab is bare and stoichiometric. A learned potential (PET-OMat) chose its cut and starting positions, from which r²SCAN relaxed it. A reconstruction may have been missed, and no other thickness was tried.", "The remaining notes are on the crystal's structure and ground state.", "r²SCAN puts the magnetic metals Cr, Fe and Co too low in energy beside many of their compounds, so one that has been made can seem unstable, most of all where that element is among its competing phases.", "r²SCAN can give a metal moments that are too large, or that the real one lacks, and can choose the wrong order."], "values": {"surface_energy_J_per_m2": 1.72, "work_function_eV": 3.65, "tensile_surface_stress_averaged_over_directions_N_per_m": 1.4, "outer_atoms_move_out_from_slab_middle_A": {"Y": {"least": -0.04, "greatest": 0.06}, "Si": -0.03, "Co": -0.24}, "moment_within_spheres_of_topmost_atoms_μB": {"Co": 1.42}, "their_moment_within_spheres_in_the_crystal_μB": {"Co": 1.09}}, "structure": {"cell": {"a": 10.465, "b": 4.187, "c": 13.505, "beta": 110.97}, "sites": [["Y", "4i", 0.028, 0, 0.3814], ["Y", "4i", 0.1023, 0, 0.9206], ["Y", "4i", 0.2478, 0, 0.2273], ["Co", "4i", 0.2526, 0, 0.5872], ["Si", "4i", 0.3558, 0, 0.4556], ["Si", "4i", 0.3893, 0, 0.9235], ["Si", "4i", 0.4448, 0, 0.7587]], "relaxed_in": "r²SCAN", "starting_structure": "a calculated one from the Open Quantum Materials Database", "slab": {"atoms": 84, "thickness_A": 12.6, "surface_cell": {"a": 10.47, "b": 13.5, "gamma": 111.0}}}, "ground_state": {"method": "r²SCAN", "program": "dft", "energy_above_hull_meV_per_atom": 11, "magnetic_order": "antiferromagnetic"}, "run_times": {"this_property": ["The learned potential PET-OMat, first guess at the structure, which DFT may not use (28 atoms): 11 s on 4 vCPUs (AMD EPYC).", "The learned potential PET-OMat, screening and relaxations of candidate slabs, 4 runs: from 36 s (at most 96 atoms, 1 face) to 3.7 min (at most 96 atoms, 13 faces) on 16 vCPUs, summing to 6.8 min.", "r²SCAN relaxation in a fixed cell, 5 runs (spin-polarised, cell with vacuum, 6 steps): from 2.2 min (28 atoms, 36 k-points) to 15 min (84 atoms, 12 k-points) on 16 vCPUs, summing to 27 min.", "r²SCAN single point, 7 runs (spin-polarised): from 2.2 min (28 atoms, 78 k-points, cell with vacuum) to 29 min (84 atoms, 24 k-points, cell with vacuum) on 16 vCPUs (Intel Xeon), summing to 55 min.", "Together these used 24 vCPU-hours.", "These runs were for 4 cuts of its faces together."]}}